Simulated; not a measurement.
{"formula": "Na10SrSn12", "space_group": "I-43m", "property": "relaxed structure and formation energy", "method": {"name": "r²SCAN", "program": "dft", "known_error": "On alloys and other crystals with few anions or none in our tests, it missed measured formation enthalpies by 0.05 eV per atom and volumes by 1.5% on average. Its competing phases and elements may have used any of our builds. Put on one zero, their energies agreed within 0.13 meV per atom in nine of ten, but about one magnetic run in fifty ended in another state."}, "notes": ["A learned potential took the relaxation's first steps, and DFT finished it. No distortion of lower symmetry was looked for, except any that an order of spins or orbitals brings, so the crystal may be unstable against one.", "The values with spin–orbit coupling rest on a further run, with no atom moved. All the others leave it out.", "A label such as Na1 counts that element's sites, in the structure's order.", "Our list of phases has no other structure of this formula, so none was compared."], "values": {"formation_energy_eV_per_atom": -0.328, "energy_above_hull_meV_per_atom": 0, "cohesive_energy_eV_per_atom": 2.58, "band_gap_eV": 0.94, "gap_is_direct": false, "least_direct_gap_eV": 0.96, "density_g_per_cm3": 4.05, "volume_Å3_per_atom": 31.04, "magnetic_order": "none", "formation_energy_with_spin_orbit_eV_per_atom": -0.329, "band_gap_with_spin_orbit_eV": 0.93, "least_direct_gap_with_spin_orbit_eV": 0.94, "dimensions_of_bonding": 3, "is_polar": false, "nearest_neighbours_Å": {"Sn–Sn": 2.92, "Na–Sn": 3.22, "Sr–Sn": 3.47}, "neighbours": {"Na1": "9 Sn (3 at 3.42 and 6 at 3.55 Å), 1 Sr at 3.79 Å and 6 Na at 4.13 Å", "Na2": "4 Sn at 3.22 Å and 8 Na (4 at 3.98 and 4 at 4.13 Å)", "Sr": "12 Sn at 3.47 Å and 4 Na at 3.79 Å", "Sn": "3 Sn (1 at 2.92 and 2 at 3.00 Å), 5 Na (2 at 3.22, 1 at 3.42 and 2 at 3.55 Å) and 1 Sr at 3.47 Å"}, "lowest_mixture_of_other_formulas": [{"formula": "NaSn", "space_group": "I4_1/a", "share_of_atoms": 0.87, "formation_energy_eV_per_atom": -0.272, "structure_is_from": "our own calculations"}, {"formula": "SrSn2", "space_group": "P6_3mc", "share_of_atoms": 0.13, "formation_energy_eV_per_atom": -0.604, "structure_is_by_analogy": true}], "energy_above_that_mixture_meV_per_atom": -13}, "measured": ["Measured at an unlisted temperature: a = 11.218 Å (Bobev and Sevov, Inorganic Chemistry, 2001; COD 4320350). The relaxed volume is 1.1% larger. In the measured cell, the relaxed fractional coordinates put every atom within 0.02 Å of its measured place.", "Measured: volume 30.69 Å³/atom (293 K, diffraction)."], "structure": {"cell": {"a": 11.261}, "sites": [["Na", "8c", 0.1941, 0.1941, 0.1941], ["Na", "12d", 0.25, 0.5, 0], ["Sr", "2a", 0, 0, 0], ["Sn", "24g", 0.0917, 0.0917, 0.7202]], "relaxed_in": "r²SCAN", "before_relaxation": {"source": "a measured one from the Crystallography Open Database", "space_group": "I-43m", "cell": {"a": 11.218}, "sites": [["Na", "8c", 0.1941, 0.1941, 0.1941], ["Na", "12d", 0.25, 0.5, 0], ["Sr", "2a", 0, 0, 0], ["Sn", "24g", 0.0911, 0.0911, 0.7212]]}}, "notes_on_the_results": {"notes": ["The hull is built from a list of measured and predicted phases of these elements, in the same method. Most of those were relaxed by a learned potential and then loosely by DFT, which in a few left the potential's cell as it was. Where a further search of such a phase's structure and magnetic order ended lower and lowers the hull, that result counts.", "The formation energy is relative to bcc Na, fcc Sr (ferromagnetic in r²SCAN, unlike the real metal; the moments lower it by about 8 meV per atom) and grey Sn.", "The NaSn in the mixture lies 9 meV per atom below a measured form, which is in space group I4_1/acd (COD 8101628).", "The relaxed crystal is itself among the listed phases, one from the Materials Project, and the Materials Project or the COD lists a sample in its space group.", "No moments survive from a start with parallel spins.", "The band gap is indirect, from N to a point near k = (0.5, 0.5, 0.17). At their nearest, the two edges' k-points lie 0.09 Å⁻¹ apart. The least direct gap lies at a point near k = (0.5, 0.5, 0.11). Here k is in the reciprocal axes of the conventional cell.", "At its size, the gap in r²SCAN is typically 20 to 40% too narrow, by our tests, and can be under half the real one."]}, "run_times": {"relaxation_and_ground_state": ["r²SCAN single point, 3 runs (23 atoms): from 19 s (3×3×3 k-mesh) to 46 s (3×3×3 k-mesh, spin-polarised) on 4 vCPUs (AMD EPYC), summing to 96 s.", "r²SCAN relaxation (23 atoms, 3×3×3 k-mesh, 4 steps): 11 s on 16 vCPUs (AMD EPYC).", "r²SCAN single point with band energies, 3 runs (23 atoms, 32 k-points): from 19 s (bands at 12 k-points) to 30 s (bands at 19 k-points) on 16 vCPUs (AMD EPYC), summing to 76 s.", "r²SCAN+SOC single point with band energies (23 atoms, 3×3×3 k-mesh, bands at 9 k-points): 44 s on 16 vCPUs (AMD EPYC).", "Together these used 41 vCPU-minutes."]}}